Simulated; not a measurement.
{"formula": "Ta4SiTe4", "space_group": "Pbam", "property": "vacancy", "of": {"defect": "Te vacancy", "site": ["Te", "4g", 0.1761, 0.8127, 0], "charge": 0}, "method": {"name": "r²SCAN+rVV10 supercell, relaxed in a fixed cell", "program": "dft", "known_error": "In 25 pure metals the vacancy's energy was 0.3 eV from the measured one on average and up to 1.1 eV off; no alloy or metallic compound was checked, and of magnetic compounds only two oxides, whose O vacancies were 0.3 and 0.9 eV too high."}, "notes": ["It is in a supercell of 72 atoms that repeats every 9.6 Å.", "In the compound the chemical potential of Te is at most its element's, and wherever it is lower, the vacancy costs less by as much.", "An element's sites are numbered in the order in which the structure lists them.", "The values leave out spin–orbit coupling.", "The remaining notes are on the crystal's structure and ground state.", "The ground state's band edges weren't searched for again with spin–orbit coupling, so its gap with that may be too wide. The ground state's two gaps alone don't show whether spin–orbit coupling has inverted the bands."], "caution": "The crystal's structure or ground state is in some doubt; see the notes after the results.", "structure": {"cell": {"a": 10.658, "b": 18.458, "c": 4.791}, "sites": [["Ta", "4g", 0.0616, 0.1185, 0], ["Ta", "4g", 0.2064, 0.9654, 0], ["Ta", "4h", 0.1024, 0.8915, 0.5], ["Ta", "4h", 0.189, 0.0595, 0.5], ["Si", "4e", 0, 0, 0.25], ["Te", "4g", 0.1715, 0.6028, 0], ["Te", "4g", 0.1761, 0.8127, 0], ["Te", "4h", 0.1037, 0.2059, 0.5], ["Te", "4h", 0.1437, 0.4385, 0.5]], "relaxed_in": "r²SCAN+rVV10", "starting_structure": "a measured one from the Crystallography Open Database"}, "values": {"formation_energy_with_its_atom_put_in_its_element_eV": 2.59, "the_same_with_no_atom_moved_eV": 2.91, "element_as": "trigonal Te (space group P3_121)", "change_of_net_moment_muB": 0.0}, "ground_state": {"method": "r²SCAN+rVV10", "program": "dft", "energy_above_hull_meV_per_atom": 0, "magnetic_order": "none"}, "notes_on_the_results": {"notes": ["Of the sites that DFT relaxed, the cheapest is Te2.", "Relaxing moves the nearest atoms: 4 Ta by between 0.15 Å inwards and 0.02 Å outwards.", "A learned potential (PET-OMat) gave DFT its first guesses, and found no other low minimum by pushing the atoms around this vacancy. Also relaxed: Te3, 0.07 eV higher (its largest move is Te's 0.30 Å); Te4, 0.14 eV higher (its largest move is Te's 0.23 Å); Te1, 0.19 eV higher (its largest move is Te's 0.17 Å). Part of that comparison is only on the relaxation's coarser k-points.", "The remaining notes are on the crystal's structure and ground state.", "The ground state's bands, in r²SCAN+rVV10, touch or overlap only slightly, and that functional can close a real gap."]}, "run_times": {"this_property": ["The learned potential PET-OMat, relaxations of a supercell with a vacancy (71 atoms, 4 defect positions): 1.8 min on 16 vCPUs (AMD EPYC).", "r²SCAN+rVV10 relaxation in a fixed cell, 5 runs (8 k-points): from 53 s (71 atoms, 5 steps) to 94 s (71 atoms, 6 steps) on 16 vCPUs (AMD EPYC), summing to 6.3 min.", "r²SCAN+rVV10 single point, 17 runs: from 14 s (36 atoms, 16 k-points) to 3.8 min (71 atoms, 72 k-points) on 16 vCPUs (AMD EPYC), summing to 27 min.", "Together these used 9.3 vCPU-hours.", "Its runs, timed or not, include those on the perfect crystal, but not any shared ones behind its element's energy."]}}